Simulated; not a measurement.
{"formula": "LaPuO2Br2", "space_group": "P4mm", "property": "orbital make-up of the electronic states", "method": {"name": "r²SCAN+rVV10, with Löwdin's projections of the states", "program": "our DFT code", "known_error": "In our tests on 61 crystals, our DFT code and VASP agreed within 0.05 eV on a centre and 1 point on a share nine times in ten, but another choice of orbitals often changes a share by 10 to 60% of itself, and typically moves a centre by 0.1 eV, or by 0.3 for an early metal's d and 0.7 for a metal's p."}, "notes": ["Our DFT code projects the states on free atoms' orbitals, made orthogonal by Löwdin's method, and our own script averages over energy, so counts and shares are approximate.", "A shell's centre is the mean energy of the middle 80% of its filled states, over all its element's atoms, and its marks are the means around their 10% and 90% points. Its count includes its share of the bonds, so a formally empty shell has one too.", "What a shell has below the lowest energy that is counted, as in the 2s bands of N, O and F, is left out, so its count can be short.", "Energies are from the valence-band top, and states are counted down to −12 eV. A shell may have gaps between its marks, so its centre is a mean and needn't be a level. Weight in a distant band can pull a mark far out, and the centre too.", "In reality the 5f states of Pu are much changed by spin–orbit coupling and by correlation, which are left out, so their figures are only a rough guide.", "The shares of the highest filled and the lowest empty state are means over any states that are degenerate with them. Those within 0.3 eV can differ, since a flatter band nearby can outweigh that state.", "The rest of the states lies in shells that aren't named, such as most elements' outer s, or in no orbital, as between the atoms. Most metals' empty p shells aren't projected on, so their neighbours' counts and shares take in part of that weight.", "The d shells of La and Pu are wide enough to take in part of the neighbours' states, so their weight in the filled states can be too high.", "The f shell of La is empty in the free atom, so its count is mixed in from other states, and its weight in the filled states depends much on the projection.", "These states are calculated without spin–orbit coupling, which would split Br 4p.", "The remaining notes are on the crystal's structure and ground state.", "A partly filled 5f shell has several states in r²SCAN, and a calculation can end in one that is up to 0.1 eV per atom above the lowest, with another gap and another ranking of the magnetic orders.", "r²SCAN puts the filled 5f levels of plutonium too high and the empty ones too low, so the real gap may be much wider than r²SCAN's, as it was by 1.5 to 2 eV in our tests of three dioxides.", "r²SCAN+rVV10 can choose the wrong magnetic order, or give one to a crystal that really has none."], "caution": "The crystal's structure or ground state is in some doubt; see the notes after the results.", "structure": {"cell": {"a": 4.077, "c": 7.465}, "sites": [["La", "1a", 0, 0, 0], ["Pu", "1b", 0.5, 0.5, 0.3215], ["O", "2c", 0.5, 0, 0.1653], ["Br", "1a", 0, 0, 0.5208], ["Br", "1b", 0.5, 0.5, 0.7992]], "relaxed_in": "r²SCAN+rVV10", "starting_structure": "a calculated one from the Open Quantum Materials Database"}, "values": {"filled_shells": {"La 5d": {"electrons_per_atom": 1.2, "centre_eV": -4.97, "lower_mark_eV": -5.9, "upper_mark_eV": -3.7}, "La 4f": {"electrons_per_atom": 0.2, "centre_eV": -4.04, "lower_mark_eV": -5.3, "upper_mark_eV": -2.6}, "Pu 6d": {"electrons_per_atom": 1.2, "centre_eV": -5.0, "lower_mark_eV": -6.0, "upper_mark_eV": -3.6}, "Pu 5f": {"electrons_per_atom": 5.2, "centre_eV": -1.04, "lower_mark_eV": -3.1, "upper_mark_eV": -0.3}, "O 2p": {"electrons_per_atom": 4.7, "centre_eV": -4.48, "lower_mark_eV": -5.6, "upper_mark_eV": -3.3}, "Br 4p": {"electrons_per_atom": 5.3, "centre_eV": -4.32, "lower_mark_eV": -5.8, "upper_mark_eV": -3.2}}, "shares_within_0.3_eV_of_the_valence_band_top_percent": {"Pu 5f": 91, "Br 4p": 3, "O 2p": 2, "Pu 6d": 1, "La 5d": 1, "the rest": 2}, "shares_within_0.3_eV_of_the_conduction_band_bottom_percent": {"Pu 5f": 90, "Pu 6d": 4, "O 2p": 2, "Br 4p": 1, "La 5d": 1, "La 4f": 1, "the rest": 1}, "shares_of_the_highest_filled_state_percent": {"Pu 5f": 90, "Br 4p": 5, "O 2p": 2, "Pu 6d": 1, "La 5d": 1, "the rest": 1}, "shares_of_the_lowest_empty_state_percent": {"Pu 5f": 86, "Pu 6d": 8, "La 5d": 1, "O 2p": 1, "Br 4p": 1, "the rest": 2}, "other_spins_edge_below_the_valence_band_top_eV": 2.76, "other_spins_edge_above_the_conduction_band_bottom_eV": 1.15, "top_and_bottom_have_opposite_spins": false}, "ground_state": {"method": "r²SCAN+rVV10", "program": "our DFT code", "energy_above_hull_meV_per_atom": 4, "magnetic_order": "ferromagnetic", "kind_of_order_is_decided_in_this_method": false}, "notes_on_the_results": {"notes": ["The remaining notes are on the crystal's structure and ground state.", "The crystal's strongest bonds, judged by their lengths, formed layers before its relaxation, and now form a three-dimensional network.", "The ground state's moments on plutonium are the spins alone, without the orbital moments that spin–orbit coupling brings. The real moments on plutonium, and their order, may be quite different, or they may vanish.", "The magnetic order is undecided, since an order that lay near or below parallel spins in rougher runs has no final run on this structure.", "A distortion to a lower symmetry shifts atoms by up to 0.02 Å, which is averaged out in the structure that is given."]}, "run_times": {"this_property": ["Our DFT code, r²SCAN+rVV10 single point with density of states (24 atoms, 84 k-points, 448-point k-mesh for the density of states, spin-polarised): 16 min on 16 vCPUs (Intel Xeon)."]}}